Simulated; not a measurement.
{"formula": "Cs2Au2UTe4", "space_group": "C2/m", "property": "electric field gradients and quadrupole couplings", "method": {"name": "r²SCAN+rVV10", "program": "dft", "known_error": "These runs use the DFT code's usual PAW data, as the ground state did."}, "notes": ["The gradients are for atoms at rest. Vzz is the tensor's principal value of largest size. A coupling is the size of eQVzz/h, for the isotope's tabulated quadrupole moment Q (Stone, IAEA, INDC(NDS)-0833, 2021). A site's number counts its element's sites in the structure's order.", "Spin–orbit coupling is left out, which can move the gradients at and beside Au, U and Te. In our tests it moved some heavy elements' by next to nothing, and Bi's in Bi₂Se₃ by over half.", "The gradients are those of the magnetic state, whose order, uneven filling of the orbitals or slight distortion can give a site a gradient or an asymmetry that the structure's symmetry forbids. Where it makes a site's atoms differ, the largest is given. An NQR line leaves out the hyperfine field of that order, which would split it.", "The remaining notes are on the crystal's structure and ground state.", "A partly filled 5f shell has several states in r²SCAN, and a calculation can end in one that is up to 0.1 eV per atom above the lowest, with another gap and another ranking of the magnetic orders. In our tests, r²SCAN's volumes for metals with moments on uranium ran from 4% too small to 7% too large.", "DFT can miss strong correlation in the 5f bands of uranium, so the real states at the Fermi level may be quite different.", "r²SCAN+rVV10 can give a metal moments that are too large, or that the real one lacks, and can choose the wrong order."], "caution": "Some of these results are doubtful; see the notes after them.", "structure": {"cell": {"a": 18.765, "b": 4.607, "c": 8.246, "beta": 112.26}, "sites": [["Cs", "4i", 0.1449, 0, 0.612], ["Au", "4i", 0.3723, 0, 0.7917], ["U", "2a", 0, 0, 0], ["Te", "4i", 0.1834, 0, 0.1394], ["Te", "4i", 0.4903, 0, 0.2469]], "relaxed_in": "r²SCAN+rVV10", "starting_structure": "a calculated one from the Alexandria database"}, "values": {"sites": {"Cs": {"Vzz_1e21_V_per_m2": 4.51, "asymmetry": 0.41, "isotope": "133Cs", "quadrupole_coupling_size_MHz": 0.374, "highest_NQR_line_MHz": 0.079}, "Au": {"Vzz_1e21_V_per_m2": 38.8, "asymmetry": 0.28, "Vzz_axis": "at 83° to its shortest bond (to Te)", "isotope": "197Au", "quadrupole_coupling_size_MHz": 513, "highest_NQR_line_MHz": 260}, "U": {"Vzz_1e21_V_per_m2": null}, "Te1": {"Vzz_1e21_V_per_m2": 28.1, "asymmetry": 0.92}, "Te2": {"Vzz_1e21_V_per_m2": 26.7, "asymmetry": 0.16}}}, "ground_state": {"method": "r²SCAN+rVV10", "program": "dft", "energy_above_hull_meV_per_atom": 23, "magnetic_order": "antiferromagnetic", "kind_of_order_is_decided_in_this_method": false}, "notes_on_the_results": {"notes": ["In 10²¹ V/m², Vzz comes out as −11.5 (asymmetry 0.98) at U. That isn't given as a value, since the f shell may be partly filled, and this calculation can't be relied on for which of its orbitals are filled.", "By Löwdin's projections in the DFT code, Au's d orbitals hold 9.70 electrons, and dxy + dx²−y² − (dxz + dyz)/2 − dz² is −0.07, with z along the axis of Vzz. These counts move charge from anions to cations, so they compare only between sites with like neighbours, and to about 0.03 electron. A positive imbalance makes Vzz more positive, but uneven p orbitals, which aren't counted, often outweigh it.", "The gradient at Au is less sure than the known error says. Those of linear gold(I) were 11 to 38% too small, and those of square-planar gold(III) up to 1.9 mm/s off, most of all where the measured one is near zero.", "At Cs, Te1 and Te2, a coarser mesh of k-points may change the gradient by up to a quarter, or by 0.04 × 10²¹ V/m² where it is small.", "Where the asymmetry is near 1, Vzz's sign and axis say little.", "The remaining notes are on the crystal's structure and ground state.", "The ground state's moments on uranium are the spins alone, without the orbital moments that spin–orbit coupling brings. The real moments on uranium, and their order, may be quite different, and in many such metals they vanish.", "The magnetic order is undecided, since the lowest states are too close to rank with confidence."]}, "run_times": {"this_property": ["r²SCAN+rVV10 single point with electric field gradients (18 atoms, 400 k-points, spin-polarised): 11 min on 16 vCPUs (Intel Xeon).", "r²SCAN+rVV10 single point with electric field gradients on a coarser k-mesh as a check (18 atoms, 144 k-points, spin-polarised): 1.8 min on 16 vCPUs (Intel Xeon).", "r²SCAN+rVV10 single point (18 atoms, 144 k-points, spin-polarised): 8.2 min on 16 vCPUs (Intel Xeon).", "Together these used 5.6 vCPU-hours."]}}